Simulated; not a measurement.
{"formula": "V4Cr3", "space_group": "R-3m", "property": "altermagnetism and spin splitting", "method": {"name": "r²SCAN", "program": "dft", "known_error": "Its classing of a given order agreed with a second analysis for all 137 antiferromagnets in our tests, so it is as sure as the calculated order and structure."}, "notes": ["The remaining notes are on the crystal's structure and ground state.", "r²SCAN puts the magnetic metals Cr, Fe and Co too low in energy beside many of their compounds, so one that has been made can seem unstable, most of all where that element is among its competing phases.", "r²SCAN can give a metal moments that are too large, or that the real one lacks, and can choose the wrong order."], "caution": "The crystal's structure or ground state is in some doubt; see the notes after the results.", "structure": {"cell": {"a": 4.081, "c": 18.394}, "sites": [["V", "6c", 0, 0, 0.2871], ["V", "6c", 0, 0, 0.4288], ["Cr", "3a", 0, 0, 0], ["Cr", "6c", 0, 0, 0.1422]], "relaxed_in": "r²SCAN", "starting_structure": "a calculated one from the Alexandria database"}, "values": {"is_altermagnet": false, "largest_spin_moment_within_a_sphere_μB": 1.75}, "ground_state": {"method": "r²SCAN", "program": "dft", "energy_above_hull_meV_per_atom": 56, "magnetic_order": "antiferromagnetic"}, "notes_on_the_results": {"notes": ["In the calculated order, spins are opposed in all of the Cr2–V2 pairs at 2.51 Å and in all of the Cr2–Cr2 pairs at 2.52 Å. An element's sites are numbered as they come in the structure. The real crystal's pattern can be another.", "It isn't an altermagnet, since an inversion takes one spin's atoms to the other's, which makes the two spins' bands the same at every k-point. None of the orders that were searched is one.", "The remaining notes are on the crystal's structure and ground state.", "Another structure of this formula, one from Alexandria in space group Cm, lies 13 meV per atom below the crystal."]}}